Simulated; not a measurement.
{"formula": "ZrSe3", "space_group": "Cmcm", "property": "surface energy and band edges", "of": {"face": "(1 1 0)", "termination": "Se, with Se at 0.14 Å and Zr at 0.69 Å beneath it as cut"}, "method": {"name": "r²SCAN+rVV10 on a slab, with HSE06 for the band edges that are marked so", "program": "dft", "known_error": "In our tests on ten faces, ionisation energies were on average 0.4 eV off in HSE06 and 0.8 in r²SCAN, and up to 1.1 and 1.7 too low (MgO), and seven faces' affinities 0.3 and 0.4 eV off on average, and up to 0.9 and 1.2; the surface energy is untested."}, "notes": ["Layers, chains or molecules can stay where the learned potential left them, with forces under the limit, so the outer atoms' moves are unsure.", "The cut breaks 5.3 Zr–Se (2.88 Å) bonds per nm², for the two new faces together.", "The slab is bare and stoichiometric. A learned potential (PET-OMat) chose its cut and starting positions, from which r²SCAN+rVV10 relaxed it, with its middle held. A reconstruction may have been missed."], "caution": "Some of these results are doubtful; see the notes after them.", "structure": {"cell": {"a": 5.436, "b": 19.131, "c": 3.763}, "sites": [["Zr", "4c", 0, 0.173, 0.25], ["Se", "4c", 0, 0.7232, 0.25], ["Se", "8g", 0.2162, 0.9121, 0.25]], "relaxed_in": "r²SCAN+rVV10", "starting_structure": "a calculated one from the Alexandria database", "slab": {"atoms": 32, "thickness_A": 20.9, "surface_cell": {"a": 3.76, "b": 9.94, "gamma": 90.0}}}, "values": {"surface_energy_J_per_m2": 0.37, "ionisation_energy_eV": 5.23, "electron_affinity_eV": 4.67, "ionisation_energy_hse06_eV": 5.41, "electron_affinity_hse06_eV": 4.41, "gap_at_face_eV": 0.56, "tensile_surface_stress_averaged_over_directions_N_per_m": 0.2, "outer_atoms_move_out_from_slab_middle_A": {"Se": 0.23}}, "ground_state": {"method": "r²SCAN+rVV10", "program": "dft", "energy_above_hull_meV_per_atom": 6, "magnetic_order": "none"}, "notes_on_the_results": {"notes": ["The surface stress isn't converged with thickness: a thinner slab gives 0.6 N/m.", "Another cut of this face gives 0.4 J/m².", "The remaining notes are on the crystal's structure and ground state.", "The crystal lies 6 meV per atom above another structure of this formula, a measured one (COD 1538873) in space group P2_1/m.", "At its size, the gap in r²SCAN+rVV10 is typically 20 to 40% too narrow, by our tests, and can be under half the real one."]}, "run_times": {"this_property": ["The learned potential PET-OMat, first guess at the structure, which DFT may not use (8 atoms): 10 s on 4 vCPUs (AMD EPYC).", "The learned potential PET-OMat, screening and relaxations of candidate slabs, 3 runs (at most 128 atoms): from 36 s (1 face) to 4.5 min (13 faces) on 16 vCPUs (AMD EPYC), summing to 6.3 min.", "r²SCAN+rVV10 relaxation in a fixed cell, 10 runs (cell with vacuum): from 7 s (16 atoms, 30 k-points, 4 steps) to 88 s (40 atoms, 12 k-points, 6 steps) on 16 vCPUs, summing to 7.5 min.", "r²SCAN+rVV10 single point, 7 runs: from 15 s (16 atoms, 15 k-points, cell with vacuum) to 51 s (24 atoms, 10 k-points, cell with vacuum) on 4 vCPUs (Intel Xeon), summing to 3.4 min.", "r²SCAN+rVV10 single point, 11 runs (cell with vacuum): from 18 s (24 atoms, 10 k-points) to 74 s (40 atoms, 24 k-points) on 16 vCPUs, summing to 5.2 min.", "r²SCAN+rVV10 single point with band energies, 5 runs (cell with vacuum): from 15 s (24 atoms, 48 k-points, bands at 33 k-points) to 2.1 min (40 atoms, 24 k-points, bands at 21 k-points) on 16 vCPUs, summing to 5.2 min.", "r²SCAN+rVV10 single point with band energies, 2 runs (8 atoms, bands at 1 k-point): 11 s (105 k-points) and 11 s (96 k-points) on 4 vCPUs (Intel Xeon).", "HSE06 single point with band energies (8 atoms, 105 k-points, bands at 4 k-points): 33 s on 16 vCPUs (AMD EPYC).", "HSE06 single point, 5 runs (cell with vacuum): from 36 s (16 atoms, 15 k-points) to 1.7 min (24 atoms, 10 k-points) on 16 vCPUs, summing to 5.3 min.", "Together these used 8.3 vCPU-hours.", "These runs were for 5 cuts of its faces together."]}}